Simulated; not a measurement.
{"formula": "C6H12Ga4O18P6", "space_group": "P-1", "property": "electric field gradients and quadrupole couplings", "method": {"name": "r²SCAN+rVV10", "program": "dft", "known_error": "In our tests on 74 crystals, 83 quadrupole couplings of various elements lay typically 10% from the measured ones, and within 25% four times in five, though small ones can be far off."}, "notes": ["The gradients are for atoms at rest. Vzz is the tensor's principal value of largest size. A coupling is the size of eQVzz/h, for the isotope's tabulated quadrupole moment Q (Stone, IAEA, INDC(NDS)-0833, 2021). A site's number counts its element's sites in the structure's order.", "Our tests had no ²H. Where water or a CH₃, NH₃ or NH₄ group turns, a measured coupling is an average, and can be far smaller.", "The remaining notes are on the crystal's structure and ground state.", "The gap in r²SCAN+rVV10 is typically 20 to 30% too narrow, by our tests."], "caution": "Some of these results are doubtful; see the notes after them.", "structure": {"cell": {"a": 5.083, "b": 7.991, "c": 12.293, "alpha": 91.52, "beta": 100.61, "gamma": 90.55}, "sites": [["Ga", "2i", 0.0051, 0.1147, 0.2389], ["Ga", "2i", 0.4569, 0.4408, 0.6901], ["H", "2i", -0.0298, 0.3863, 0.9596], ["H", "2i", 0.0589, 0.8334, 0.042], ["H", "2i", 0.2386, 0.8944, 0.4882], ["H", "2i", 0.4318, 0.1421, 0.9466], ["H", "2i", 0.4148, 0.9839, 0.6131], ["H", "2i", 0.4642, 0.3608, 0.9487], ["C", "2i", 0.0534, 0.2709, 0.9318], ["C", "2i", 0.3535, 0.2578, 0.9775], ["C", "2i", 0.4382, 0.934, 0.5316], ["P", "2i", 0.004, 0.7331, 0.2169], ["P", "2i", 0.3646, 0.2512, 0.4494], ["P", "2i", 0.4416, 0.2592, 0.1256], ["O", "2i", 0.0889, 0.2062, 0.3764], ["O", "2i", 0.1111, 0.0997, 0.7483], ["O", "2i", 0.1454, 0.4156, 0.7475], ["O", "2i", 0.2567, 0.7761, 0.8517], ["O", "2i", 0.2904, 0.1106, 0.1662], ["O", "2i", 0.3029, 0.7296, 0.2642], ["O", "2i", 0.3046, 0.3153, 0.5587], ["O", "2i", 0.3725, 0.4268, 0.1726], ["O", "2i", 0.475, 0.6308, 0.6097]], "relaxed_in": "r²SCAN+rVV10", "starting_structure": "a measured one from the Crystallography Open Database"}, "values": {"sites": {"Ga1": {"Vzz_1e21_V_per_m2": -3.59, "asymmetry": 0.56, "Vzz_axis": "at 15° to its shortest bond (to O)", "isotope": "69Ga", "quadrupole_coupling_size_MHz": 14.8, "highest_NQR_line_MHz": 7.8}, "Ga2": {"Vzz_1e21_V_per_m2": -2.64, "asymmetry": 0.61, "Vzz_axis": "towards a neighbouring O", "isotope": "69Ga", "quadrupole_coupling_size_MHz": 10.9, "highest_NQR_line_MHz": 5.8}, "H1": {"Vzz_1e21_V_per_m2": 2.8, "asymmetry": 0.04, "isotope": "2H", "quadrupole_coupling_size_MHz": 0.193, "highest_NQR_line_MHz": 0.147}, "H2": {"Vzz_1e21_V_per_m2": 2.74, "asymmetry": 0.03, "isotope": "2H", "quadrupole_coupling_size_MHz": 0.189, "highest_NQR_line_MHz": 0.143}, "H3": {"Vzz_1e21_V_per_m2": 2.69, "asymmetry": 0.03, "isotope": "2H", "quadrupole_coupling_size_MHz": 0.186, "highest_NQR_line_MHz": 0.141}, "H4": {"Vzz_1e21_V_per_m2": 2.7, "asymmetry": 0.04, "isotope": "2H", "quadrupole_coupling_size_MHz": 0.187, "highest_NQR_line_MHz": 0.142}, "H5": {"Vzz_1e21_V_per_m2": 2.68, "asymmetry": 0.03, "isotope": "2H", "quadrupole_coupling_size_MHz": 0.185, "highest_NQR_line_MHz": 0.14}, "H6": {"Vzz_1e21_V_per_m2": 2.66, "asymmetry": 0.03, "isotope": "2H", "quadrupole_coupling_size_MHz": 0.184, "highest_NQR_line_MHz": 0.139}, "C1": {"Vzz_1e21_V_per_m2": 0.95, "asymmetry": 0.25}, "C2": {"Vzz_1e21_V_per_m2": 0.87, "asymmetry": 0.46}, "C3": {"Vzz_1e21_V_per_m2": 0.82, "asymmetry": 0.4}, "P1": {"Vzz_1e21_V_per_m2": -3.06, "asymmetry": 0.5}, "P2": {"Vzz_1e21_V_per_m2": -3.4, "asymmetry": 0.94}, "P3": {"Vzz_1e21_V_per_m2": -3.7, "asymmetry": 0.6}, "O1": {"Vzz_1e21_V_per_m2": 10.8, "asymmetry": 0.37, "isotope": "17O", "quadrupole_coupling_size_MHz": 6.67, "highest_NQR_line_MHz": 1.95}, "O2": {"Vzz_1e21_V_per_m2": 10.5, "asymmetry": 0.46, "isotope": "17O", "quadrupole_coupling_size_MHz": 6.52, "highest_NQR_line_MHz": 1.88}, "O3": {"Vzz_1e21_V_per_m2": 10.5, "asymmetry": 0.41, "isotope": "17O", "quadrupole_coupling_size_MHz": 6.5, "highest_NQR_line_MHz": 1.89}, "O4": {"Vzz_1e21_V_per_m2": 11.4, "asymmetry": 0.28, "isotope": "17O", "quadrupole_coupling_size_MHz": 7.05, "highest_NQR_line_MHz": 2.08}, "O5": {"Vzz_1e21_V_per_m2": 10.3, "asymmetry": 0.35, "isotope": "17O", "quadrupole_coupling_size_MHz": 6.35, "highest_NQR_line_MHz": 1.86}, "O6": {"Vzz_1e21_V_per_m2": 10.2, "asymmetry": 0.34, "isotope": "17O", "quadrupole_coupling_size_MHz": 6.28, "highest_NQR_line_MHz": 1.84}, "O7": {"Vzz_1e21_V_per_m2": 10.2, "asymmetry": 0.26, "isotope": "17O", "quadrupole_coupling_size_MHz": 6.32, "highest_NQR_line_MHz": 1.87}, "O8": {"Vzz_1e21_V_per_m2": 9.14, "asymmetry": 0.34, "isotope": "17O", "quadrupole_coupling_size_MHz": 5.66, "highest_NQR_line_MHz": 1.66}, "O9": {"Vzz_1e21_V_per_m2": 11.3, "asymmetry": 0.29, "isotope": "17O", "quadrupole_coupling_size_MHz": 6.97, "highest_NQR_line_MHz": 2.06}}}, "ground_state": {"method": "r²SCAN+rVV10", "program": "dft", "energy_above_hull_meV_per_atom": 9, "magnetic_order": "none"}, "notes_on_the_results": {"notes": ["By Löwdin's projections, Ga1's p orbital along the axis of Vzz holds 0.41 electrons, and the two across it 0.39 each on average; Ga2's p orbital along the axis of Vzz holds 0.41 electrons, and the two across it 0.40 each on average. These counts move charge from anions to cations, so they compare only between sites with like neighbours, and to about 0.03 electron. In our tests an imbalance of under 0.2 electron followed the gradient poorly.", "Where the asymmetry is near 1, Vzz's sign and axis say little."]}, "run_times": {"this_property": ["r²SCAN+rVV10 single point with electric field gradients (46 atoms, 96 k-points): 26 s on 16 vCPUs (AMD EPYC).", "r²SCAN+rVV10 single point (46 atoms, 96 k-points): 48 s on 16 vCPUs (AMD EPYC).", "Together these used 20 vCPU-minutes."]}}